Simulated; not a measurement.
{"formula": "Mg3Ni2RhIn3", "space_group": "P-62m", "property": "optical response and colour of a metal", "method": {"name": "r²SCAN", "program": "dft", "known_error": "In our tests on 21 metals, its reflectance near 633 nm missed the measured one by 4 percentage points in the median, but by 19 to 28 in copper, TiN and AuAl₂, and in an earlier test by 38 in VN."}, "notes": ["The spectrum is that of independent particles, without local fields or spin–orbit coupling. The free electrons' damping isn't calculated, but taken as 0.1 eV. The transitions between bands are smeared by 0.1 eV, and their lifetimes, which would smooth peaks and dips, are left out.", "A reflectance is a flat surface's at normal incidence, and the colour is that of its mirror reflection in daylight. They and ε are means over polarisations. The film is free-standing and has that mean ε, and the sunlight is AM1.5G. The sphere is far smaller than the wavelength, and a value for a range is a mean over photon energy. The dip is the lowest clear local minimum from 390 to 750 nm, and its place is only rough.", "The lowest plasmon is taken as the first energy at which ε₁ rises through zero with an ε₂ under 2, or under 5 if that zero is sharp. The strongest peak of energy loss can lie far higher. Over 8 eV ε₁ often grazes zero, so the plasmon can be many eV wide, and another zero could have counted. Its energy hasn't been tested against measurement."], "structure": {"cell": {"a": 7.523, "c": 3.121}, "sites": [["Mg", "3f", 0.2791, 0, 0], ["Ni", "2c", "1/3", "2/3", 0], ["Rh", "1b", 0, 0, 0.5], ["In", "3g", 0.6185, 0, 0.5]], "relaxed_in": "r²SCAN", "starting_structure": "a calculated one from the Alexandria database"}, "values": {"unscreened_plasma_energy_of_free_electrons_eV": 4.78, "least_unscreened_plasma_energy_over_polarisations_eV": 4.63, "polarisation_of_plasmon_and_onset": "none, as they are those of the mean ε", "lowest_plasmon_eV": 12.89, "interband_onset_eV": null, "reflectance_percent": {"450 nm": 48, "550 nm": 49, "633 nm": 57, "650 nm": 59}, "permittivity_at_633_nm": {"ε1": -4.8, "ε2": 15}, "dip_in_reflectance": {"wavelength_nm": 460, "reflectance_percent": 48}, "interband_ε2": {"0.5 eV": 74, "0.75 eV": 55, "1 eV": 26, "1.25 eV": 25, "1.5 eV": 20, "2 eV": 14, "3 eV": 21, "5 eV": 5.9}, "plasmonic_quality_−ε1/ε2_at_633_nm": 0.31, "colour_CIELAB": {"L*": 76, "a*": 4, "b*": 1, "C*": 4}, "sunlight_absorbed_by_an_opaque_piece_percent": 37, "daylight_through_a_10_nm_film_percent": 29, "width_of_hyperbolic_range_eV": 0.0, "absorption_of_a_small_sphere_in_water_um2_per_um3": {"400 to 700 nm": 15, "700 to 1350 nm": 5.2}, "mean_interband_ε2_from_800_to_2500_nm": 38}, "ground_state": {"method": "r²SCAN", "program": "dft", "energy_above_hull_meV_per_atom": 106, "magnetic_order": "none"}, "notes_on_the_results": {"notes": ["The free electrons' plasma energy is 4.78 eV (4.9 across c and 4.6 along c). The mean ε₁ first rises through zero at 2.24 eV, but with an ε₂ of 15 that is too damped to count as a plasmon. The lowest zero that is sharp, or has little loss, is the plasmon at 12.89 eV.", "Up to 8 eV, the mean ε₂ of the transitions between bands has a local peak of 21 at 3.0 eV. It is already over 1 at 0.3 eV, the lowest energy that is looked at, so no onset is given. A clear window, in which it stays under 1 just above the plasmon, is looked for only where the plasmon lies under 5 eV.", "The absorption of a small sphere of it in water has no strong, clear peak between 0.5 and 5 eV, but rises to 86 μm² per μm³ by 5 eV. The sphere's plasmon needs ε₁ near −3.5 and a small ε₂.", "From 1.02 eV to 1.37 eV, ε₁ is negative for one polarisation and positive for another, and that is the widest of several such stretches. But to count as hyperbolic it has to be larger in size than ε₂ in both, and no such range is 0.05 eV wide. Within that stretch it comes nearest at 1.16 eV, where ε is −28 + 25i across c and 9.9 + 27i along c."]}, "run_times": {"this_property": ["r²SCAN single point with independent-particle optics (9 atoms, 504 k-points, 124 bands, k·p interpolation between the k-points): 2.5 min on 4 vCPUs (Intel Xeon)."]}}